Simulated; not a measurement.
{"formula": "LiZnP", "space_group": "F-43m", "property": "relaxed structure and ground state", "method": {"name": "AM05", "program": "VASP 6.6.1", "in_general": "The crystal is relaxed with density functional theory in VASP, a plane-wave PAW code, using AM05, a GGA functional, with spin. DFT starts from a learned potential's guess (PET-MAD or PET-OMat) where that lies near the starting structure, and from the starting structure too where the guess goes far. A few collinear magnetic orders are tried wherever a moment survives, and the relaxation keeps the starting symmetry unless such an order lowers it. All this is at 0 K, for perfectly ordered crystals, without zero-point energy, spin–orbit coupling, a Hubbard U or long-range dispersion forces. VASP gives the energies, forces and stresses, and our own optimiser moves the atoms and the cell, with the stress corrected for the finite cutoff."}, "structure": {"cell": {"a": 5.671}, "sites": [["Li", "4a", 0, 0, 0], ["Zn", "4b", 0.5, 0.5, 0.5], ["P", "4c", 0.25, 0.25, 0.25]], "relaxed_in": "AM05", "starting_structure": "a measured one from the Crystallography Open Database", "before_relaxation": {"space_group": "F-43m", "cell": {"a": 5.779}, "sites": [["Li", "4a", 0, 0, 0], ["Zn", "4b", 0.5, 0.5, 0.5], ["P", "4c", 0.25, 0.25, 0.25]]}}, "values": {"volume_Å3_per_atom": 15.2, "density_g_per_cm3": 3.76, "formation_energy_eV_per_atom": -0.53, "band_gap_eV": 1.21, "least_direct_gap_eV": 1.73, "magnetic_order": "none"}, "measured": ["Measured at an unlisted temperature: a = 5.779 Å (Monatshefte für Chemie 80, 734, 1949; COD 1538772). The relaxed volume is 5.5% smaller."], "notes_on_the_results": {"notes": ["Relaxed LiZnP: space group F-43m, 3 atoms in the primitive cell, 15.20 Å³ per atom, 3.76 g/cm³", "Neighbours: Li has 4 P at 2.46 Å and 6 Zn at 2.84 Å [LiP₄ tetrahedron]. Zn has 4 P at 2.46 Å and 6 Li at 2.84 Å [ZnP₄ tetrahedron]. P has 4 Zn at 2.46 Å and 4 Li at 2.46 Å [PZn₄Li₄ cube].", "Formation energy: −0.530 eV per atom, from bcc Li (space group Im-3m), hcp Zn (space group P6_3/mmc) and black P (space group Cmce; measured enthalpies start from red P or else from white P, which lies higher).", "Magnetism: no moments survive from a start with parallel spins.", "Band gap (AM05): 1.21 eV, indirect, from Γ to X. The least direct gap is 1.73 eV, at Γ."]}, "run_times": {"this_calculation": ["VASP, AM05 single point, 2 runs (3 atoms): 6 s (5×5×5 k-mesh, spin-polarised, light settings) and 12 s (432 k-points) on 16 vCPUs (Intel Xeon).", "The learned potential PET-OMat, finite-difference Hessian to precondition DFT's relaxation (3 atoms): 10 s on 4 vCPUs (AMD EPYC).", "VASP, AM05 relaxation (3 atoms, 5×5×5 k-mesh, 2 steps): 13 s on 16 vCPUs (Intel Xeon).", "VASP, AM05 single point with band energies (3 atoms, 6×6×6 k-mesh, bands at 56 k-points): 15 s on 16 vCPUs (Intel Xeon).", "Together these used 13 vCPU-minutes."]}}